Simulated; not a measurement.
{"formula": "AgIrF5", "space_group": "C2/c", "property": "Mössbauer parameters", "of": {"nucleus": "193Ir"}, "method": {"name": "r²SCAN", "program": "dft", "known_error": "These runs use the DFT code's usual PAW data, as the ground state did."}, "notes": ["The hyperfine field rests on the calculated magnetic order, leaves out its orbital and dipolar parts, which can be as large, and isn't given as a value. It has hardly been tested at this nucleus, and may be several times off.", "Spin–orbit coupling is left out, which can move the gradients at and beside Ir. In our tests it moved some heavy elements' by next to nothing, and Bi's in Bi₂Se₃ by over half.", "The gradients are those of the magnetic state, whose order, uneven filling of the orbitals or slight distortion can give a site a gradient or an asymmetry that the structure's symmetry forbids.", "The gradient at Ir depends on how its open d shell is filled, which spin–orbit coupling, left out here, can change. In our tests on four salts of Fe with nearly degenerate d orbitals, the splittings were mostly 1.6 to 3 times too large.", "The remaining notes are on the crystal's structure and ground state.", "The magnetic orders were compared without spin–orbit coupling, which is strong on Ir, and can change which is lowest.", "r²SCAN can choose the wrong magnetic order, or give one to a crystal that really has none."], "caution": "The crystal's structure or ground state is in some doubt; see the notes after the results.", "structure": {"cell": {"a": 7.82, "b": 7.97, "c": 7.37, "beta": 115.85}, "sites": [["Ag", "4a", 0, 0, 0], ["Ir", "4b", 0, 0.5, 0], ["F", "4e", 0, 0.4004, 0.25], ["F", "8f", 0.0612, 0.2764, 0.9536], ["F", "8f", 0.2319, 0.0502, 0.358]], "relaxed_in": "r²SCAN", "starting_structure": "a guess, made by putting other elements into another crystal's structure, and relaxing or resizing it with learned potentials"}, "values": {"sites": {"Ir": {"isomer_shift_mm_per_s": -1.95, "quadrupole_splitting_mm_per_s": -2.54, "Vzz_1e21_V_per_m2": -16.0, "asymmetry": 0.45, "Vzz_axis": "towards a neighbouring F", "contact_hyperfine_field_T": null}}}, "ground_state": {"method": "r²SCAN", "program": "dft", "energy_above_hull_meV_per_atom": 14, "magnetic_order": "antiferromagnetic", "kind_of_order_is_decided_in_this_method": false}, "notes_on_the_results": {"notes": ["The parameters are for atoms at rest. Velocities are for the γ ray of 73 keV. The splitting has the sign of eQVzz, for the ground level's tabulated quadrupole moment Q of +751 mb (Stone, IAEA, INDC(NDS)-0833, 2021).", "At Ir the calculation gives a contact hyperfine field of size 40.7 T.", "By Löwdin's projections in the DFT code, Ir's d orbitals hold 6.74 electrons, and dxy + dx²−y² − (dxz + dyz)/2 − dz² is −0.55, with z along the axis of Vzz. These counts move charge from anions to cations, so they compare only between sites with like neighbours, and to about 0.03 electron. A positive imbalance makes Vzz more positive, but uneven p orbitals, which aren't counted, often outweigh it.", "The isomer shift is against Ir metal, from the density at the nucleus by a straight line that is fitted to the measured shifts of 7 sites. So few sites make the known error itself unsure, and five of them are complex ions, which we calculated in salts of our own choice.", "The remaining notes are on the crystal's structure and ground state.", "The crystal lies 14 meV per atom above another structure of this formula, one built by analogy with a form of AgGeF₅, in space group C2/c too but with its atoms arranged differently.", "The magnetic order is undecided, since the lowest states are too close to rank with confidence.", "The gap depends on the order: in r²SCAN and on the same k-points, another state, with a net moment of 1.0 μB per formula unit, has a gap that is 0.15 eV narrower.", "Without a U, the gap in r²SCAN of a compound with moments on an open d shell can be several times too narrow.", "We don't give the band gap with spin–orbit coupling, which is in doubt."]}, "run_times": {"this_property": ["r²SCAN single point with electric field gradients (28 atoms, 120 k-points, spin-polarised): 56 s on 16 vCPUs (Intel Xeon).", "r²SCAN single point (28 atoms, 120 k-points, spin-polarised): 87 s on 16 vCPUs (AMD EPYC).", "Together these used 38 vCPU-minutes."]}}